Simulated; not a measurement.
{"formula": "Ta2Rh2InSb", "space_group": "I-42d", "property": "orbital make-up of the electronic states", "method": {"name": "r²SCAN, with Löwdin's projections of the states", "program": "our DFT code", "known_error": "In our tests on 61 crystals, our DFT code and VASP agreed within 0.05 eV on a centre and 1 point on a share nine times in ten, but another choice of orbitals often changes a share by 10 to 60% of itself, and typically moves a centre by 0.1 eV, or by 0.3 for an early metal's d and 0.7 for a metal's p."}, "notes": ["Our DFT code projects the states on free atoms' orbitals, made orthogonal by Löwdin's method, and our own script averages over energy, so counts and shares are approximate.", "A shell's centre is the mean energy of the middle 80% of its filled states, over all its element's atoms, and its marks are the means around their 10% and 90% points. Its count includes its share of the bonds, so a formally empty shell has one too.", "Energies are from the valence-band top, and states are counted down to −12 eV, or −17 for Ta 5d, In 5s, In 5p, Sb 5s and Sb 5p. A shell may have gaps between its marks, so its centre is a mean and needn't be a level. Weight in a distant band can pull a mark far out, and the centre too.", "The shares of the highest filled and the lowest empty state are means over any states that are degenerate with them. Those within 0.3 eV can differ, since a flatter band nearby can outweigh that state.", "The rest of the states lies in shells that aren't named, such as most elements' outer s, or in no orbital, as between the atoms. Most metals' empty p shells aren't projected on, so their neighbours' counts and shares take in part of that weight.", "These states are calculated without spin–orbit coupling, which would split In 5p, Sb 5p and Ta 5d.", "The remaining notes are on the crystal's structure and ground state.", "In an intermetallic compound, boride, carbide or silicide of a transition metal, the gap in r²SCAN can be too wide as well as too narrow."], "structure": {"cell": {"a": 6.15, "c": 12.325}, "sites": [["Ta", "8c", 0, 0, 0.2463], ["Rh", "8d", 0.2592, 0.25, 0.125], ["In", "4a", 0, 0, 0], ["Sb", "4b", 0, 0, 0.5]], "relaxed_in": "r²SCAN", "starting_structure": "a calculated one from the Open Quantum Materials Database"}, "values": {"filled_shells": {"Ta 5d": {"electrons_per_atom": 3.8, "centre_eV": -2.16, "lower_mark_eV": -5.2, "upper_mark_eV": -0.4}, "Rh 4d": {"electrons_per_atom": 8.3, "centre_eV": -3.18, "lower_mark_eV": -4.8, "upper_mark_eV": -1.7}, "In 5s": {"electrons_per_atom": 1.1, "centre_eV": -5.98, "lower_mark_eV": -7.3, "upper_mark_eV": -2.1}, "In 5p": {"electrons_per_atom": 2.5, "centre_eV": -2.29, "lower_mark_eV": -5.2, "upper_mark_eV": -0.4}, "Sb 5s": {"electrons_per_atom": 1.5, "centre_eV": -10.37, "lower_mark_eV": -11.0, "upper_mark_eV": -5.7}, "Sb 5p": {"electrons_per_atom": 3.5, "centre_eV": -3.84, "lower_mark_eV": -5.6, "upper_mark_eV": -0.9}}, "shares_within_0.3_eV_of_the_valence_band_top_percent": {"Ta 5d": 42, "In 5p": 38, "Rh 4d": 10, "Sb 5p": 4, "the rest": 5}, "shares_within_0.3_eV_of_the_conduction_band_bottom_percent": {"Ta 5d": 84, "Rh 4d": 8, "Sb 5p": 3, "In 5p": 2, "the rest": 3}, "shares_of_the_highest_filled_state_percent": {"In 5p": 55, "Rh 4d": 18, "Ta 5d": 12, "Sb 5p": 9, "the rest": 5}, "shares_of_the_lowest_empty_state_percent": {"Ta 5d": 95, "Rh 4d": 2, "the rest": 2}}, "ground_state": {"method": "r²SCAN", "program": "our DFT code", "energy_above_hull_meV_per_atom": 19, "magnetic_order": "none"}, "run_times": {"this_property": ["Our DFT code, r²SCAN single point with density of states (12 atoms, 6×6×6 k-mesh, 10×10×10 k-mesh for the density of states): 40 s on 16 vCPUs (AMD EPYC)."]}}